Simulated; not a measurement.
{"formula": "Ni2Ir", "space_group": "Cmcm", "property": "magnetic ordering temperature, exchange couplings and magnons", "method": {"name": "r²SCAN linear response, with a classical Monte Carlo", "program": "The DFT code and UppASD 6.0.2"}, "notes": ["The spins are turned slightly, with all the electrons free to relax, and the energy is mapped on E = −Σ J e·e over pairs of unit vectors, so a positive J favours parallel spins.", "The Curie–Weiss temperature is much rougher than an ordering temperature, and can have the wrong sign where couplings compete.", "A coupling's neighbours are the number of such pairs that an atom of its first site has, on average.", "An element's sites are numbered as they come in the structure.", "The values leave out spin–orbit coupling.", "The remaining notes are on the crystal's structure and ground state.", "r²SCAN can give a metal moments that are too large, or that the real one lacks, and can choose the wrong order."], "caution": "Some of these results are doubtful; see the notes after them.", "structure": {"cell": {"a": 2.62, "b": 13.086, "c": 4.235}, "sites": [["Ni", "4c", 0, 0.0517, 0.25], ["Ni", "4c", 0, 0.3945, 0.25], ["Ir", "4c", 0, 0.7198, 0.25]], "relaxed_in": "r²SCAN", "starting_structure": "a calculated one from the Alexandria database"}, "values": {"curie_temperature_K": 476, "mean_field_temperature_K": 633, "curie_weiss_temperature_K": 629, "model_keeps_the_order": true, "magnon_bandwidth_meV": 699, "spin_wave_stiffness_meV_Å2": 452, "exchange_stiffness_pJ_per_m": 9.9, "mean_spins_with_what_they_induce_μB": {"Ni1": 0.83, "Ni2": 0.72, "Ir": 0.42}, "chief_couplings": [{"pair": "Ni1–Ni2", "distance_Å": 2.44, "neighbours": 2, "J_meV": 23.1}, {"pair": "Ni1–Ni2", "distance_Å": 2.59, "neighbours": 4, "J_meV": 7.8}, {"pair": "Ni1–Ni1", "distance_Å": 2.51, "neighbours": 2, "J_meV": 24.3}, {"pair": "Ni1–Ni1", "distance_Å": 2.62, "neighbours": 2, "J_meV": 17.4}, {"pair": "Ni1–Ir", "distance_Å": 2.56, "neighbours": 2, "J_meV": 15.7}, {"pair": "Ni2–Ir", "distance_Å": 2.59, "neighbours": 2, "J_meV": 13.5}, {"pair": "Ir–Ir", "distance_Å": 2.61, "neighbours": 4, "J_meV": 4.4}, {"pair": "Ir–Ir", "distance_Å": 2.61, "neighbours": 2, "J_meV": 2.7}, {"pair": "Ni2–Ni2", "distance_Å": 2.62, "neighbours": 2, "J_meV": 15.8}]}, "ground_state": {"method": "r²SCAN", "program": "dft", "energy_above_hull_meV_per_atom": 92, "magnetic_order": "ferromagnetic"}, "notes_on_the_results": {"notes": ["In this calculation it is a metal.", "All of one atom's couplings add up to: Ni1 +204, Ni2 +151, Ir +106 meV. The model fades them out between 12 and 24 Å, and each sum is of the faded ones, though the chief couplings are given whole.", "In the model this order is stable against every small turn, so no spiral, canting or other order lies lower.", "Moments this small change their size as they turn, which the model leaves out, so the temperatures may be wrong by a factor of two or more. Couplings that oppose this order cancel 31% of those that favour it. The Monte Carlo's figure is sensitive to errors in that share.", "The magnons are from linear spin-wave theory without anisotropy. Their stiffness is the geometric mean of three principal values that run from 270 to 610 meV Å². The higher magnons would be broadened by the electrons' spin flips. The model holds these small moments at a fixed size, so its magnons may be far off.", "The response is on a k-mesh of 1,600 points, with a smearing of 0.1 eV.", "A metal's distant couplings converge slowly. In our test on 142 metals of up to 16 atoms, by the force theorem, a k-mesh 1.5 times as fine, with the couplings faded out by 36 Å, changed the mean-field temperature by a median 1%. It changed those stiffnesses and magnon speeds that we would give as values by a median 3%, and one in ten by over 14%, and it reversed the order's stability against small turns in 9 of the metals.", "The remaining notes are on the crystal's structure and ground state.", "Another structure of this formula, one from Alexandria in space group Cmcm too but with its atoms arranged differently, lies 45 meV per atom below the crystal."]}, "run_times": {"this_property": ["r²SCAN single point (6 atoms, 240 k-points, spin-polarised, light settings): 13 s on 4 vCPUs (Intel Xeon).", "r²SCAN single point with exchange couplings (6 atoms, 1,600 k-points, spin-polarised): 17 min on 16 vCPUs (Intel Xeon).", "UppASD, classical Heisenberg Monte Carlo temperature scan with the model's ground state and spin waves (6 spins and 14,330 couplings per cell, supercells of some thousands of spins): 17 min on 4 vCPUs (Intel Xeon).", "Together these used 5.7 vCPU-hours."]}}